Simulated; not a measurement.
{"formula": "Bi2ZnPdO6", "space_group": "R3", "property": "Bader charges", "method": {"name": "r²SCAN, with Bader's analysis of the density", "program": "our DFT code", "known_error": "In our tests on over 100 crystals, our DFT code's and VASP's mean charges of an element differed by 0.01 e in the median, and by about 0.3 e at most, in perchlorates, where our DFT code's match a calculation with all the electrons."}, "notes": ["A Bader charge is not an oxidation state: in a salt it's usually smaller, and in an alloy it also counts how the atoms share the space.", "Our own script averages the atoms' charges, and gives any maximum of the density on a bond between two like atoms of a non-metal or metalloid to those atoms.", "The values leave out spin–orbit coupling.", "The remaining notes are on the crystal's structure and ground state.", "The gap of an oxide of Zn, Cd, In or tetravalent Sn in r²SCAN is often half the real one."], "values": {"mean_charges_e": {"Bi": 1.95, "Zn": 1.4, "Pd": 1.45, "O": -1.12}, "mean_basin_volumes_Å3": {"Bi": 17.8, "Zn": 8.6, "Pd": 10.9, "O": 11.9}}, "structure": {"cell": {"a": 5.636, "c": 13.799}, "sites": [["Bi", "3a", 0, 0, 0], ["Bi", "3a", 0, 0, 0.4944], ["Zn", "3a", 0, 0, 0.226], ["Pd", "3a", 0, 0, 0.7133], ["O", "9b", 0.0989, 0.3493, 0.7865], ["O", "9b", 0.103, 0.7406, 0.2877]], "relaxed_in": "r²SCAN", "starting_structure": "a calculated one from the Alexandria database"}, "ground_state": {"method": "r²SCAN", "program": "our DFT code", "energy_above_hull_meV_per_atom": 40, "magnetic_order": "none"}, "run_times": {"this_property": ["Our DFT code, r²SCAN single point with Bader charges (10 atoms, 7×7×7 k-mesh): 16 s on 4 vCPUs (AMD EPYC)."]}}